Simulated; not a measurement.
{"material": "Fm-3m Au(111) on Fd-3m ScNi₂(111)", "family": "joints between two conductors", "design": {"substrate": "ScNi2", "film": "Au", "fit": 1}, "method": "One abrupt interface between two stoichiometric slabs in vacuum, at 0 K, with the film strained to the substrate. Indices are on the axes of each space group's standard setting. Each crystal was relaxed beforehand in r²SCAN+rVV10 in VASP. The learned potential PET-MAD ranked its faces and endings, and with D3 chose the arrangement, and but for magnetic metals and some other magnets set the film's thinning and inner displacements and each slab's far face, which DFT holds as they are. r²SCAN+rVV10 in our DFT code (PAW, 480 eV, dipole correction) relaxed up to 6 Å on each side of the interface, and the same atoms of each slab alone, for up to three pairs of endings. The values are those of the pair with the highest work of separation less the cost of its two cuts, which is the potential's less what the bare slabs gain in DFT.", "check_against_measurements": {"summary": "The works were compared with published values for 30 pairs. The 6 pairs of solid elements, whose values rest on estimated surface energies, were 0.27 J/m² off (root mean square), but the 24 of a metal on a carbide, nitride or boride, mostly measured as liquid drops and then raised by 28% (the median by which the solid metals' calculated surface energies exceed their liquids' measured surface tensions), were 1.3 J/m² too high on average, and their differences hardly beat predicting none (1.15 against 1.26 J/m²). The work functions of 41 faces, nearly all of elements, were 0.31 eV off, and 0.11 eV too low on average. Works between other compounds, and the distance, are unchecked. About a fifth of the library was added after this comparison: most of its magnets, ordered alloys and semimetals, every crystal of over 24 atoms, and those with Pr, Nd or a noble gas.", "properties": {"work of separation": {"bar": "missed, with an error in a change of 1.18 J/m², against a bar of 0.45 and 1.44 for predicting no change", "least_change_taken_as_resolved": "1.45 J/m²"}, "contact potential": {"bar": "missed, with an error in a change of 0.41 eV, against a bar of 0.30 and 0.82 for predicting no change", "least_change_taken_as_resolved": "0.45 eV"}}}, "warnings": ["Nothing tests how far the two crystals would react in time, or whether this interface could be grown. Other faces, endings or oxygen contents can give very different values."], "substrate": {"formula": "ScNi2", "space_group": "Fd-3m", "lattice_lengths_A": [6.838, 6.838, 6.838], "face": "(111)", "cells_in_the_ending": 1, "outer_planes_before_relaxing": "Ni₃, Sc at 1.5 Å, Ni at 2.0 Å, Sc at 2.5 Å", "on_the_relaxed_bare_face": "each element's outermost atom lies at a depth of 0.0 Å for Ni and 1.1 Å for Sc", "bare_work_function_eV": 4.78}, "film": {"formula": "Au", "space_group": "Fm-3m", "lattice_lengths_A": [4.112, 4.112, 4.112], "face": "(111)", "cells_in_the_ending": 1, "outer_planes_before_relaxing": "Au, Au at 2.4 Å", "note": "The lattice lengths are the unstrained crystal's, and the bare levels the strained film's.", "bare_work_function_eV": 5.43}, "fit": "3 cells of Au(111) on 1 of ScNi₂(111), with [11-2] along [10-1], in 20.2 Å² and 33 atoms; the film is strained by −4.0% and −4.0% in the plane and +5.3% along its normal", "values": {"work_of_separation_J_per_m2": 3.37, "shortest_distance_across_A": 2.67, "contact_potential_eV": 0.65}, "standard_errors": {"work_of_separation_J_per_m2": 0.04, "contact_potential_eV": 0.5, "shortest_distance_across_A": 0.03}, "definitions": {"work_of_separation_J_per_m2": "The energy to part the interface into two relaxed slabs, with the film still strained.", "shortest_distance_across_A": "The shortest distance between an atom of the substrate and one of the film.", "contact_potential_eV": "The film's work function less the substrate's, on the bare faces that join.", "standard_errors": "Rough allowances for tied endings, a field in a slab, charge in r²SCAN's bands or a semimetal's gap on the k-mesh. They aren't statistical, and leave out the method's own error."}, "search": ["the learned potential PET-MAD, with D3's dispersion, relaxed 30 placings of 3 pairs of endings, and has a work of separation of 3.35 J/m² for this one", "ScNi₂ ends, before relaxing and in one cell of its face, in Ni₃, Sc at 1.5 Å, Ni at 2.0 Å, Sc at 2.5 Å"], "other_endings": ["in the same DFT with ScNi₂ ending in Sc, Ni at 0.5 Å, Sc at 1.0 Å, Ni₃ at 2.5 Å, which ranks 0.06 J/m² behind: contact potential +1.65 eV and work of separation 3.28 J/m², with a bare work function of 3.78 eV for ScNi₂ and Au–Ni nearest across (its joined cell's furthest atom, of Au, moved 0.74 Å)", "in the same DFT with ScNi₂ ending in Sc, Ni₃ at 1.5 Å, Sc at 3.0 Å, which ranks 0.42 J/m² behind: contact potential +2.67 eV and work of separation 3.13 J/m², with a bare work function of 2.76 eV for ScNi₂ and Au–Ni nearest across (its joined cell's furthest atom, of Au, moved 1.52 Å; less sure, for a rearranged joined cell)", "another pair of endings ties with the first, in this ranking or in the potential's alone, so its values could have come first"], "bonding": "shortest distance across 2.67 Å (Au–Ni, the film's atom first); contacts within 1.17 times their covalent radii and 0.7 Å of both atoms' shortest: Au–Ni 59.3 per nm² at 2.67–2.82 Å, Au–Sc 4.9 per nm² at 2.74 Å", "structure": {"cell_A": [[4.835, 0.0, 0.0], [-2.418, 4.187, 0.0], [0.0, 0.0, 35.84]], "symbols": "Sc Ni Sc Ni Ni Ni Sc Ni Sc Ni Ni Ni Sc Ni Sc Ni Ni Ni Au Au Au Au Au Au Au Au Au Au Au Au Au Au Au", "substrate_atoms": 18, "positions_from_the_learned_potential_A": [[2.42, 4.18, 6.65], [0.0, 2.79, 7.14], [2.42, 1.39, 7.72], [-1.21, 3.49, 9.09], [1.21, 3.49, 9.09], [0.0, 1.39, 9.09], [2.42, 1.4, 10.63], [4.83, 0.0, 11.07], [0.0, 2.79, 11.57], [3.63, 0.7, 13.02], [1.2, 0.7, 13.02], [2.42, 2.8, 13.02], [-0.01, 2.8, 14.54], [2.41, 1.4, 14.97], [4.83, 0.0, 15.64], [1.2, 2.1, 16.91], [-1.21, 2.1, 16.91], [0.0, 4.18, 16.91], [-0.79, 1.38, 29.19], [0.02, 2.78, 26.61], [-1.6, 2.79, 24.1], [-0.79, 1.39, 21.58], [-0.0, 2.8, 19.18], [1.63, 2.78, 29.19], [-2.4, 4.18, 26.61], [0.82, 4.18, 24.1], [1.62, 2.8, 21.58], [-0.0, 0.01, 18.39], [-0.79, 4.18, 29.19], [2.44, 1.38, 26.61], [0.82, 1.39, 24.1], [-0.81, 4.19, 21.59], [2.42, 1.4, 19.21]], "relaxed_positions_A": [[2.42, 4.18, 6.65], [0.0, 2.79, 7.14], [2.42, 1.39, 7.72], [-1.21, 3.49, 9.09], [1.21, 3.49, 9.09], [0.0, 1.39, 9.09], [2.42, 1.4, 10.63], [4.83, 0.0, 11.07], [0.0, 2.79, 11.57], [3.63, 0.7, 13.04], [1.21, 0.7, 13.03], [2.42, 2.79, 13.03], [-0.0, 2.79, 14.52], [2.41, 1.4, 14.99], [4.83, -0.0, 15.63], [1.2, 2.09, 16.92], [-1.2, 2.1, 16.91], [0.0, 4.18, 16.91], [-0.77, 1.41, 29.2], [0.03, 2.8, 26.62], [-1.58, 2.81, 24.11], [-0.79, 1.39, 21.6], [-0.0, 2.79, 19.21], [1.64, 2.8, 29.2], [-2.39, 4.2, 26.62], [0.83, 4.2, 24.11], [1.62, 2.8, 21.6], [-0.0, 0.0, 18.37], [-0.77, 4.2, 29.2], [2.45, 1.41, 26.62], [0.83, 1.41, 24.11], [-0.81, 4.19, 21.6], [2.42, 1.39, 19.22]], "largest_force_eV_per_A": 0.017}, "run_times": ["structure search with the learned potential PET-MAD and D3 (33 atoms): 146 s on 16 vCPUs (AMD EPYC).", "r²SCAN+rVV10 relaxation of a slab in our DFT code, 7 runs (15 to 33 atoms): 24 to 97 s each on 16 vCPUs (AMD EPYC, Intel Xeon).", "r²SCAN+rVV10 single point of a slab in our DFT code, 7 runs (15 to 33 atoms): 35 to 149 s each on 16 vCPUs (AMD EPYC, Intel Xeon)."]}